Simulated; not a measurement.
{"formula": "KBaB5O9", "space_group": "P2_1/c", "property": "relaxed structure and ground state", "method": {"name": "r²SCAN", "program": "VASP 6.6.1", "in_general": "The crystal is relaxed with density functional theory in VASP, a plane-wave PAW code, using r²SCAN, a meta-GGA functional, with spin. DFT starts from a learned potential's guess (PET-MAD or PET-OMat) where that lies near the starting structure, and from the starting structure too where the guess goes far. A few collinear magnetic orders are tried wherever a moment survives, and the relaxation keeps the starting symmetry unless such an order lowers it. All this is at 0 K, for perfectly ordered crystals, without zero-point energy, spin–orbit coupling, a Hubbard U or long-range dispersion forces. VASP gives the energies, forces and stresses, and our own optimiser moves the atoms and the cell, with the stress corrected for the finite cutoff."}, "values": {"volume_Å3_per_atom": 12.45, "density_g_per_cm3": 3.12, "formation_energy_eV_per_atom": -2.731, "cohesive_energy_eV_per_atom": 6.42, "band_gap_eV": 5.62, "least_direct_gap_eV": 5.65, "magnetic_order": "none"}, "structure": {"cell": {"a": 6.69, "b": 14.509, "c": 8.478, "beta": 104.56}, "sites": [["K", "4e", 0.0335, 0.0855, 0.3411], ["Ba", "4e", 0.4077, 0.7276, 0.444], ["B", "4e", 0.0458, 0.1536, 0.8605], ["B", "4e", 0.0848, 0.2444, 0.619], ["B", "4e", 0.2968, 0.5618, 0.7291], ["B", "4e", 0.3311, 0.1155, 0.7294], ["B", "4e", 0.4198, 0.5478, 0.1735], ["O", "4e", 0.0079, 0.1846, 0.0163], ["O", "4e", 0.0144, 0.7307, 0.7598], ["O", "4e", 0.0913, 0.5744, 0.6964], ["O", "4e", 0.2455, 0.1893, 0.6043], ["O", "4e", 0.2596, 0.1298, 0.874], ["O", "4e", 0.2824, 0.0256, 0.6532], ["O", "4e", 0.361, 0.6354, 0.1485], ["O", "4e", 0.3692, 0.0261, 0.271], ["O", "4e", 0.437, 0.6313, 0.7265]], "relaxed_in": "r²SCAN", "starting_structure": "a measured one from the Crystallography Open Database", "before_relaxation": {"space_group": "P2_1/c", "cell": {"a": 6.668, "b": 14.511, "c": 8.419, "beta": 105.09}, "sites": [["K", "4e", 0.0321, 0.0855, 0.3367], ["Ba", "4e", 0.4094, 0.7298, 0.4426], ["B", "4e", 0.044, 0.1542, 0.8642], ["B", "4e", 0.084, 0.2439, 0.6209], ["B", "4e", 0.295, 0.5611, 0.7278], ["B", "4e", 0.335, 0.1143, 0.7321], ["B", "4e", 0.42, 0.5474, 0.1748], ["O", "4e", 0.0111, 0.1848, 0.0195], ["O", "4e", 0.0153, 0.7304, 0.7581], ["O", "4e", 0.0897, 0.5746, 0.6933], ["O", "4e", 0.2464, 0.1877, 0.6057], ["O", "4e", 0.2609, 0.1304, 0.878], ["O", "4e", 0.2828, 0.0259, 0.6571], ["O", "4e", 0.362, 0.6354, 0.1487], ["O", "4e", 0.3672, 0.0254, 0.271], ["O", "4e", 0.4356, 0.6317, 0.7207]]}}, "measured": ["Measured at an unlisted temperature: a = 6.668 Å, b = 14.511 Å, c = 8.419 Å and β = 105.09° (Mutailipu et al., Inorganic Chemistry, 2016; COD 4348978). The relaxed volume is 1.3% larger. In the measured cell, the relaxed fractional coordinates put every atom within 0.05 Å of its measured place."], "notes_on_the_results": {"notes": ["Relaxed KBaB₅O₉: space group P2_1/c, 64 atoms in the primitive cell, 12.45 Å³ per atom, 3.12 g/cm³", "Neighbours: K has 8 O at 2.61 to 3.07 Å [1 more O at 3.67 Å]. Ba has 8 O at 2.71 to 2.95 Å [distorted BaO₈ hexagonal bipyramid]. B1 and B4 have 4 O at 1.44 to 1.52 Å. B2, B3 and B5 have 3 O at 1.33 to 1.41 Å. O1, O2 and O4 have 2 B at 1.36 to 1.51 Å (121 to 133° apart), 1 Ba at 2.74 to 2.95 Å and 1 K at 2.77 to 3.07 Å. O3 and O8 have 2 B at 1.35 to 1.47 Å (123 to 134° apart) and 1 K at 2.61 to 2.70 Å. O5 has 2 B at 1.44 and 1.45 Å (120° apart) and 1 Ba at 2.76 Å. O6 has 2 B at 1.39 and 1.45 Å (124° apart) and 2 K at 2.67 and 2.88 Å. O7 has 1 B at 1.33 Å, 2 Ba at 2.71 and 2.79 Å and 1 K at 2.76 Å. O9 has 2 B at 1.38 and 1.52 Å (123° apart) and 2 Ba at 2.74 and 2.80 Å. The shortest K–B distance is 3.05 Å, Ba–B 3.23 Å, K–K 3.77 Å and K–Ba 3.90 Å.", "Formation energy: −2.731 eV per atom, from bcc K (space group Im-3m), bcc Ba (space group Im-3m), α-rhombohedral B (space group R-3m) and O₂ molecules.", "Magnetism: no moments survive from a start with parallel spins.", "Band gap (r²SCAN): 5.62 eV, indirect, from a point near k = (0.26, 0, 0.14) to Γ. At their nearest, the two edges' k-points lie 0.29 Å⁻¹ apart. The least direct gap is 5.65 eV, at Γ. Here k is in the reciprocal axes of the conventional cell."]}, "run_times": {"this_calculation": ["The learned potential PET-MAD, first guess at the structure, which DFT may not use (64 atoms): 30 s on 4 vCPUs (AMD EPYC).", "VASP, r²SCAN single point, 2 runs (64 atoms): 13 min (8 k-points, spin-polarised, light settings) and 14 min (24 k-points) on 16 vCPUs (Intel Xeon).", "The learned potential PET-OMat, finite-difference Hessian to precondition DFT's relaxation (64 atoms): 33 s on 4 vCPUs (AMD EPYC).", "VASP, r²SCAN relaxation (64 atoms, 8 k-points, 4 steps): 22 min on 16 vCPUs (Intel Xeon).", "VASP, r²SCAN single point with band energies (64 atoms, 12 k-points, bands at 62 k-points): 58 min on 16 vCPUs (AMD EPYC).", "Together these used 29 vCPU-hours."]}}